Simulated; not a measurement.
{"formula": "CaYbPBr", "space_group": "R3m", "property": "relaxed structure and formation energy", "method": {"name": "r²SCAN+rVV10", "program": "our DFT code", "known_error": "On compounds with a large volume per atom in our tests, it missed measured formation enthalpies by 0.06 eV per atom and volumes by 1.7% on average. Its competing phases and elements may have used any of our builds. Put on one zero, their energies agreed within 0.13 meV per atom in nine of ten, but about one magnetic run in fifty ended in another state."}, "notes": ["A learned potential took the relaxation's first steps, and DFT finished it. No distortion of lower symmetry was looked for, except any that an order of spins or orbitals brings, so the crystal may be unstable against one.", "The hull is built from a list of measured and predicted phases of these elements, in the same method. Most of those were relaxed by a learned potential and then loosely by DFT, which in a few left the potential's cell as it was.", "Our list of phases has no other structure of this formula, so none was compared.", "r²SCAN binds trivalent Yb too weakly, by about 0.6 eV for each Yb atom beyond its usual error, and divalent YbCl₂ by 0.4, in our tests against measurement."], "caution": "Some of these results are doubtful; see the notes after them.", "structure": {"cell": {"a": 4.147, "c": 20.626}, "sites": [["Ca", "3a", 0, 0, 0], ["Yb", "3a", 0, 0, 0.4728], ["P", "3a", 0, 0, 0.7385], ["Br", "3a", 0, 0, 0.2354]], "relaxed_in": "r²SCAN+rVV10", "before_relaxation": {"source": "a calculated one from the Open Quantum Materials Database", "space_group": "R3m", "cell": {"a": 4.216, "c": 21.095}, "sites": [["Ca", "3a", 0, 0, 0], ["Yb", "3a", 0, 0, 0.4697], ["P", "3a", 0, 0, 0.7349], ["Br", "3a", 0, 0, 0.2333]]}}, "values": {"formation_energy_eV_per_atom": -1.789, "energy_above_hull_meV_per_atom": 16, "cohesive_energy_eV_per_atom": 4.16, "band_gap_eV": 0.0, "states_at_fermi_level_per_eV_per_atom": 0.44, "unenhanced_sommerfeld_coefficient_mJ_per_K2_per_mol_of_atoms": 1.04, "density_g_per_cm3": 5.26, "volume_Å3_per_atom": 25.6, "magnetic_order": "none", "formation_energy_with_spin_orbit_eV_per_atom": -1.777, "band_gap_with_spin_orbit_eV": 0.0, "states_at_fermi_level_with_spin_orbit_per_eV_per_atom": null, "dimensions_of_bonding": 3, "is_polar": true, "nearest_neighbours_Å": {"Yb–P": 2.77, "Ca–P": 2.82, "Yb–Br": 3.11}, "neighbours": {"Ca": "3 P at 2.82 Å and 3 Br at 3.13 Å [CaP₃Br₃ octahedron, angles 83 to 95°]", "Yb": "3 P at 2.77 Å and 3 Br at 3.11 Å [YbP₃Br₃ octahedron, angles 84 to 97°]", "P": "3 Yb at 2.77 Å and 3 Ca at 2.82 Å", "Br": "3 Yb at 3.11 Å and 3 Ca at 3.13 Å"}, "shortest_distances_of_other_pairs_Å": {"Ca–Yb": 3.74}, "lowest_mixture_of_other_formulas": [{"formula": "Ca3PBr3", "space_group": "I4_132", "share_of_atoms": 0.583, "formation_energy_eV_per_atom": -2.053, "structure_is_by_analogy": true}, {"formula": "Yb4P3", "space_group": "I-43d", "share_of_atoms": 0.389, "formation_energy_eV_per_atom": -1.558, "structure_is_by_analogy": true}, {"formula": "Yb", "space_group": "Im-3m", "share_of_atoms": 0.028, "formation_energy_eV_per_atom": -0.03, "lies_below_the_elements_reference": true, "structure_is_from": "the Materials Project"}], "energy_above_that_mixture_meV_per_atom": 16}, "notes_on_the_results": {"notes": ["The values with spin–orbit coupling rest on a further run, with no atom moved. All the others leave it out. In our tests on six compounds, our DFT code and VASP differed by 0.01 eV per atom on average in the coupling's effect on the formation energy. The states vary steeply with energy near the Fermi level, so their average can be far from the density at that level itself.", "The states at the Fermi level are averaged over about 0.1 eV. Its bands overlap so little that this average may be what gives it most of them, so they and the Sommerfeld coefficient are only rough.", "Through its 3 P and 3 Br, Ca shares edges with 6 Ca and 6 Yb, and corners with 6 Yb. Through its 3 P and 3 Br, Yb shares edges with 6 Ca and 6 Yb, and corners with 6 Ca.", "The formation energy is relative to fcc Ca, fcc Yb, black P (measured enthalpies usually start from red P or else from white P, which lies higher) and solid Br₂.", "No moments survive from a start with parallel spins.", "It has no gap, as the valence and conduction bands overlap, by at least 0.03 eV. r²SCAN puts ytterbium's filled 4f states too high, which often closes a gap. In that functional the crystal's electrons nearly fill whole bands, so the real one may well be a semiconductor."]}, "run_times": {"relaxation_and_ground_state": ["The learned potential PET-MAD, first guess at the structure, which DFT may not use (4 atoms): 9 s on 4 vCPUs (AMD EPYC).", "Our DFT code, r²SCAN+rVV10 single point, 2 runs (4 atoms): 8 s (338 k-points, light settings) and 11 s (108 k-points, spin-polarised) on 4 vCPUs (Intel Xeon).", "Our DFT code, r²SCAN+rVV10 relaxation (4 atoms, 392 k-points, 6 steps): 11 s on 4 vCPUs (AMD EPYC).", "Our DFT code, r²SCAN+rVV10 relaxation (4 atoms, 2,048 k-points, 3 steps): 14 s on 16 vCPUs (Intel Xeon).", "Our DFT code, r²SCAN+rVV10 single point (4 atoms, 338 k-points, spin-polarised, light settings): 32 s on 4 vCPUs (Intel Xeon).", "Our DFT code, r²SCAN+rVV10 single point with band energies (4 atoms, 500 k-points, bands at 213 k-points): 18 s on 4 vCPUs (Intel Xeon).", "Our DFT code, r²SCAN+rVV10 single point with density of states (4 atoms, 1,372 k-points): 24 s on 4 vCPUs (Intel Xeon).", "Our DFT code, r²SCAN+rVV10+SOC single point with density of states (4 atoms, 1,372 k-points): 22 s on 16 vCPUs (Intel Xeon).", "Together these used 17 vCPU-minutes."]}}